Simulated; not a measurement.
{"formula": "Mn3OF5", "space_group": "Cmmm", "property": "Bader charges", "method": {"name": "r²SCAN+U (U = 1.7 eV on Mn), with Bader's analysis of the density", "program": "our DFT code", "known_error": "In our tests on over 100 crystals, our DFT code's and VASP's mean charges of an element differed by 0.01 e in the median, and by about 0.3 e at most, in perchlorates, where our DFT code's match a calculation with all the electrons."}, "notes": ["Sites are numbered by element in the order of the structure's list, and are given only where an element's atoms differ by 0.05 e or more.", "A Bader charge is not an oxidation state: in a salt it's usually smaller, and in an alloy it also counts how the atoms share the space.", "Our own script averages the atoms' charges, and gives any maximum of the density on a bond between two like atoms of a non-metal or metalloid to those atoms.", "Electrons between the atoms, as in an electride, count as an atom's unless the density has a maximum there.", "The remaining notes are on the crystal's structure and ground state.", "r²SCAN+U can choose the wrong magnetic order, or give one to a crystal that really has none."], "caution": "The crystal's structure or ground state is in some doubt; see the notes after the results.", "structure": {"cell": {"a": 6.956, "b": 20.039, "c": 3.196}, "sites": [["Mn", "2a", 0, 0, 0], ["Mn", "2c", 0.5, 0, 0.5], ["Mn", "4i", 0, 0.3263, 0], ["Mn", "4j", 0, 0.1513, 0.5], ["O", "4i", 0, 0.0933, 0], ["F", "4h", 0.1909, 0, 0.5], ["F", "4i", 0, 0.2205, 0], ["F", "4i", 0, 0.4326, 0], ["F", "8q", 0.1971, 0.3299, 0.5]], "relaxed_in": "r²SCAN+U (U = 1.7 eV on Mn)", "starting_structure": "a calculated one from the Alexandria database"}, "values": {"mean_charges_e": {"Mn": 1.75, "O": -1.17, "F": -0.81}, "charges_of_unlike_sites_e": {"Mn1": 1.91, "Mn2": 1.67, "Mn3": 1.66, "Mn4": 1.79}, "mean_basin_volumes_Å3": {"Mn": 9.4, "O": 14.2, "F": 13.8}}, "ground_state": {"method": "r²SCAN+U", "program": "our DFT code", "energy_above_hull_meV_per_atom": 27, "magnetic_order": "antiferromagnetic", "kind_of_order_is_decided_in_this_method": false}, "notes_on_the_results": {"notes": ["The remaining notes are on the crystal's structure and ground state.", "Another structure of this formula, one from the Materials Project in space group C2/m, lies 5 meV per atom below the crystal.", "The magnetic order is undecided, since the lowest states are too close to rank with confidence.", "The crystal comes out as a metal with its U, which suits insulators: a U favours moments, and an order of charges or orbitals that would open a gap can be missed."]}, "run_times": {"this_property": ["Our DFT code, r²SCAN+U single point with Bader charges (36 atoms, 220 k-points, spin-polarised): 61 s on 16 vCPUs (AMD EPYC)."]}}